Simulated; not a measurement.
{"formula": "C18H13BF2N2O3", "space_group": "P-1", "property": "spin–orbit splittings at the band edges", "method": {"name": "r²SCAN with spin–orbit coupling", "program": "dft", "known_error": "In our tests on 11 semiconductors with no atom heavier than tellurium, r²SCAN's split-off energies were typically 5% under the measured ones (in Carrier and Wei, arXiv:cond-mat/0403409), while its gaps are usually too narrow, and its spin splittings have had only one test against measurement (Sakano et al., arXiv:1205.3005)."}, "notes": ["The bands, and so the gap, were made self-consistent with spin–orbit coupling, with no atom moved.", "The crystal has an inversion, which with time reversal keeps every level twofold, so no band's spins are split.", "Coordinates of k are in the reciprocal axes of the conventional cell."], "caution": "The crystal's structure or ground state is in some doubt; see the notes after the results.", "structure": {"cell": {"a": 8.258, "b": 8.204, "c": 11.063, "alpha": 100.53, "beta": 92.23, "gamma": 92.91}, "sites": [["C", "2i", 0.0101, 0.077, 0.354], ["C", "2i", 0.0277, 0.9596, 0.2466], ["C", "2i", 0.0914, 0.5014, 0.1969], ["C", "2i", 0.1072, 0.1214, 0.8191], ["C", "2i", 0.1295, 0.2912, 0.5102], ["C", "2i", 0.1446, 0.8958, 0.6024], ["C", "2i", 0.2435, 0.6001, 0.2301], ["C", "2i", 0.2646, 0.0924, 0.7778], ["C", "2i", 0.279, 0.9809, 0.6669], ["C", "2i", 0.3119, 0.136, 0.058], ["C", "2i", 0.3207, 0.6397, 0.348], ["C", "2i", 0.3703, 0.6262, 0.7336], ["C", "2i", 0.3744, 0.1967, 0.1761], ["C", "2i", 0.4077, 0.1754, 0.8472], ["C", "2i", 0.42, 0.1936, 0.9765], ["C", "2i", 0.46, 0.7353, 0.3383], ["C", "2i", 0.467, 0.7532, 0.2135], ["C", "2i", 0.4786, 0.7134, 0.8344], ["H", "2i", 0.0443, 0.3771, 0.4838], ["H", "2i", 0.0478, 0.4786, 0.0996], ["H", "2i", 0.0885, 0.2436, 0.5905], ["H", "2i", 0.0914, 0.2131, 0.9008], ["H", "2i", 0.1483, 0.9339, 0.2158], ["H", "2i", 0.1611, 0.8071, 0.5195], ["H", "2i", 0.2031, 0.0576, 0.0309], ["H", "2i", 0.2489, 0.3547, 0.5299], ["H", "2i", 0.2579, 0.5648, 0.7581], ["H", "2i", 0.282, 0.5952, 0.4287], ["H", "2i", 0.3234, 0.1825, 0.2621], ["H", "2i", 0.3983, 0.9529, 0.6345], ["H", "2i", 0.4491, 0.2181, 0.5896], ["B", "2i", 0.2947, 0.6533, 0.0089], ["O", "2i", 0.0142, 0.4469, 0.2741], ["O", "2i", 0.1466, 0.1576, 0.4089], ["O", "2i", 0.4025, 0.6225, 0.6263], ["N", "2i", 0.3326, 0.6688, 0.1491], ["N", "2i", 0.4513, 0.7168, 0.9552], ["F", "2i", 0.1663, 0.7506, 0.9885], ["F", "2i", 0.2542, 0.4886, 0.9555]], "relaxed_in": "r²SCAN+rVV10", "starting_structure": "a measured one from the Crystallography Open Database"}, "values": {"r²SCAN_gap_without_the_coupling_eV": 1.57, "r²SCAN_gap_with_the_coupling_eV": 1.57, "valence_top_at": "near k = (0.44, 0, −0.42)", "conduction_bottom_at": "zone-boundary point k = (0.5, −0.5, 0)", "valence_spin_splitting_meV": 0, "valence_spin_splitting_coefficient_α_eV_Å": 0, "conduction_spin_splitting_meV": 0, "conduction_spin_splitting_coefficient_α_eV_Å": 0}, "ground_state": {"method": "r²SCAN+rVV10", "program": "dft", "energy_above_hull_meV_per_atom": 272, "magnetic_order": "none"}, "notes_on_the_results": {"notes": ["Without the coupling, neither edge is a threefold level that lies clear of the other bands, so no split-off energy is given.", "The remaining notes are on the crystal's structure and ground state.", "Its volume ends 5% smaller than in the measured structure from which it began. The calculation leaves out thermal and zero-point expansion.", "In our tests on crystals of molecules, so narrow a gap in r²SCAN+rVV10 was typically 25 to 40% narrower than HSE06's, which may itself be too narrow."]}, "run_times": {"this_property": ["r²SCAN single point, 2 runs (78 atoms): 10 s (12 k-points) and 15 s (60 k-points) on 16 vCPUs (AMD EPYC).", "r²SCAN single point with band energies, 2 runs (78 atoms, 12 k-points): 22 s (bands at 84 k-points) and 32 s (bands at 59 k-points) on 16 vCPUs (AMD EPYC).", "r²SCAN+SOC single point with band energies (78 atoms, 12 k-points, with a search for the band edges over many further k-points): 29 s on 16 vCPUs (AMD EPYC).", "Together these used 29 vCPU-minutes."]}}